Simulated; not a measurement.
{"material": "amorphous SiO₂/largely crystalline HfO₂ with an oxide layer of 75% Lu and 25% Pm", "family": "dipole layers between amorphous silica and largely crystalline hafnia", "design": {"dopant": "Pm", "codopant": "Lu", "share": 75}, "added_cations_1e14_per_cm2": {"Lu": 5.44, "Pm": 1.81}, "method": "Learned potentials made this structure. NEP89 quenched the two films, and PET-MAD relaxed them, and then, with every mass set to 25 u, melted the middle of the stack at 5000 K, held it at 3200 K for 4.5 ps, cooled it to 1400 K in 9 ps and then to 100 K, and relaxed it. r²SCAN in our DFT code at 500 eV (PAW, Γ point, dipole correction) then relaxed it for up to 12 steps, towards 0.12 eV/Å. Atoms tagged 0 stayed where the potentials put them, and those tagged 2 moved as one body. The undoped stacks' and crystalline oxides' values were calculated beforehand in our DFT code, with the same PAW files. A threshold shift is the vacuum step of a blank, which is the same stack with a layer of HfO₂, less this stack's. The learned potential is poor for open 4f shells, so it melted La in place of Pm, and only the DFT relaxation tells the two apart. There Pm is trivalent, with its 4f electrons held in the core, so their levels are left out of the gap.", "check_against_measurements": "This method missed its check: for six elements, differences between mean shifts were 0.32 V off, where 0.25 was allowed and predicting no change gives 0.44. That supports a large change's direction, and not its size. The other quantities are unchecked. No measured shift was compared for Lu. No measured shift was compared for Pm.", "limits": "There is no silicon channel, gate metal or fixed charge, and the layer was put at the interface by hand. The potentials have no explicit long-range electrostatics. PET-MAD's energies favour large dipoles more than r²SCAN's do, so it probably exaggerates differences between layers. The slab's free faces can set its gap. The melt's height is fixed by an assumed volume for each oxide, which the added thickness mostly repeats.", "note": "This is one small glass. Its step scatters from glass to glass by 0.6 to 1.2 V, depending on the layer, so only the mean of many is a prediction. A state's shares are as our DFT code divides it among the atoms, and another division would give other shares.", "caution": "Some of these results are doubtful; see the notes after them.", "zero_of_the_shifts": "The blank only adds HfO₂ to HfO₂, which should shift nothing, yet its vacuum step lies 0.26 ± 0.05 V from that of the stack with no layer, for an unknown cause. So the zero of these shifts is unsure by about that much, and those from the blank were mostly more negative than the measured ones.", "threshold_shift_of_all_cells_V": {"mean": -0.288, "standard_error": 0.068, "cells": 128, "mean_from_the_stack_with_no_layer": -0.024}, "r2SCAN": {"vacuum_step_hafnia_less_silica_eV": -0.917, "slab_gap_eV": 3.8, "highest_filled_state_shares": {"O": 0.93, "Si": 0.0, "Hf": 0.03, "Lu": 0.02, "Pm": 0.02}, "lowest_empty_state_shares": {"O": 0.39, "Si": 0.0, "Hf": 0.6, "Lu": 0.0, "Pm": 0.0}, "threshold_shift_V": -0.988, "largest_force_left_eV_per_angstrom": 0.069, "dopants": {"Lu": {"effective_coordination_number": 5.57, "oxygen_bond_angstrom": 2.233, "share_of_its_oxygens_on_Si": 0.33, "share_of_its_oxygens_on_Hf": 0.67}, "Pm": {"effective_coordination_number": 4.12, "oxygen_bond_angstrom": 2.292, "share_of_its_oxygens_on_Si": 0.44, "share_of_its_oxygens_on_Hf": 0.33}}, "Si_O_Si_bridges": 39, "oxygens_on_one_Si": 17, "O_O_bonds": 0}, "structure_from_the_learned_potentials": {"cell_angstrom": [10.5, 10.5, 29.0], "elements": "O O O O O Si O Si O O O O Si O Si O Si O Si O O O O Si O Si Si Si O Si O O O Si O Si Si O Si Si O O Si O O Si O Si O O O O O O O Si Si O O O O Si O O O O O O Si O O Si O Hf O O O O Hf Hf O O Hf O O Hf O O Hf O Hf O O O O O Hf O Hf O O O O O O O Hf O O O Hf Hf Hf O O Hf O Hf Hf O O O Hf Hf Hf O O O O O O Hf Hf Hf O O Hf O O O O O O Hf O O Lu O Lu O Lu O Lu Pm O O Lu O Lu Pm O O O O", "tags": "00010111010101100110000000010110111000000010110111001100010111111011110112222121121122112121222212112222122121122112121222111122211211121111121211111111111111111111", "positions_angstrom": [[1.98, 3.914, 7.867], [7.871, 2.614, 7.984], [5.545, 5.747, 6.488], [4.826, 9.262, 12.415], [4.013, 0.08, 5.908], [1.142, 1.581, 12.103], [5.939, 2.243, 10.007], [6.25, 6.311, 11.052], [9.98, 6.447, 5.107], [9.926, 5.306, 12.484], [4.756, 4.007, 8.256], [6.776, 9.967, 9.743], [0.583, 4.335, 8.596], [5.102, 1.013, 13.871], [3.964, 8.528, 11.25], [0.914, 9.46, 8.846], [7.845, 2.907, 6.369], [6.203, 5.037, 10.055], [2.097, 10.429, 9.484], [8.814, 4.104, 5.848], [8.344, 1.584, 5.534], [6.611, 7.559, 8.166], [1.002, 4.284, 5.453], [5.262, 9.753, 6.524], [1.362, 9.98, 6.332], [8.335, 0.04, 6.056], [10.143, 5.045, 5.947], [10.434, 0.799, 14.836], [5.351, 8.254, 5.901], [5.876, 10.309, 13.105], [0.147, 0.822, 13.169], [2.798, 0.661, 8.16], [5.341, 5.931, 12.335], [6.892, 0.957, 10.433], [7.537, 4.702, 17.876], [9.176, 7.733, 5.745], [5.084, 4.227, 6.687], [10.095, 8.07, 7.042], [2.203, 3.553, 6.278], [0.196, 9.522, 7.397], [6.27, 3.27, 6.119], [4.989, 9.603, 8.111], [3.245, 4.652, 15.668], [9.394, 0.018, 7.311], [8.431, 1.377, 10.137], [5.184, 3.739, 9.806], [2.123, 1.965, 5.973], [10.15, 4.323, 11.261], [6.89, 3.54, 15.015], [3.936, 3.914, 10.779], [6.756, 10.362, 6.396], [8.835, 9.25, 5.127], [5.242, 7.804, 10.284], [3.007, 7.347, 11.624], [10.26, 2.956, 8.769], [2.582, 0.539, 6.561], [6.294, 7.138, 6.618], [3.276, 9.601, 10.254], [7.734, 7.048, 5.937], [7.615, 7.059, 11.26], [9.075, 1.564, 15.295], [1.242, 8.708, 14.912], [0.676, 4.977, 10.1], [0.475, 3.018, 11.773], [1.406, 0.837, 10.653], [10.331, 5.324, 7.549], [5.344, 4.752, 19.641], [6.912, 9.735, 14.226], [8.777, 2.729, 9.332], [6.749, 0.598, 11.986], [3.7, 4.014, 5.87], [5.97, 8.753, 9.073], [1.712, 7.644, 20.189], [1.662, 7.342, 22.366], [5.159, 0.659, 23.893], [10.411, 0.972, 22.067], [5.158, 3.466, 23.831], [1.886, 5.222, 16.315], [8.662, 2.092, 22.361], [4.975, 1.117, 18.309], [6.808, 2.051, 17.99], [1.659, 0.659, 23.888], [3.556, 3.68, 19.783], [2.914, 5.306, 18.905], [5.163, 8.719, 23.839], [5.162, 7.343, 22.37], [10.41, 9.673, 15.158], [5.207, 2.276, 20.173], [3.412, 10.007, 23.465], [8.462, 10.068, 19.777], [10.413, 10.009, 23.463], [4.61, 5.234, 16.39], [3.411, 0.973, 22.073], [8.662, 5.906, 23.891], [5.157, 5.905, 23.893], [6.915, 8.751, 21.888], [3.707, 9.03, 16.485], [10.411, 6.225, 22.071], [8.686, 0.888, 18.288], [5.312, 10.046, 19.499], [1.66, 5.905, 23.886], [3.411, 6.226, 22.071], [1.658, 3.466, 23.826], [6.911, 6.227, 22.078], [3.21, 10.24, 18.071], [3.405, 3.495, 21.876], [10.409, 4.755, 23.455], [5.293, 7.935, 16.179], [10.411, 8.746, 21.885], [7.01, 7.513, 18.246], [10.215, 3.599, 19.74], [3.407, 4.756, 23.457], [5.16, 2.091, 22.364], [8.605, 2.242, 20.133], [8.592, 4.829, 20.115], [6.913, 10.009, 23.469], [3.436, 2.388, 18.257], [1.66, 2.091, 22.357], [6.867, 8.767, 19.832], [1.664, 8.717, 23.835], [8.66, 3.467, 23.83], [10.406, 3.497, 21.872], [1.598, 6.483, 17.898], [3.212, 1.32, 14.702], [10.46, 9.043, 19.758], [7.621, 10.249, 16.965], [6.909, 3.5, 21.878], [6.911, 0.976, 22.079], [8.663, 8.718, 23.843], [1.658, 10.222, 20.036], [3.419, 7.721, 18.126], [6.909, 4.756, 23.462], [6.99, 3.605, 19.586], [3.288, 8.95, 19.799], [8.669, 7.596, 20.268], [8.666, 0.66, 23.89], [8.802, 6.319, 18.606], [1.595, 2.692, 20.116], [5.118, 7.604, 20.242], [3.428, 3.046, 15.552], [0.092, 5.14, 18.492], [3.42, 8.749, 21.883], [8.885, 6.572, 16.57], [8.662, 7.345, 22.371], [4.781, 0.493, 16.319], [0.811, 7.722, 13.756], [6.853, 1.245, 15.45], [1.277, 1.356, 15.596], [3.186, 5.346, 12.079], [1.818, 8.009, 16.288], [5.787, 5.302, 14.476], [3.514, 5.132, 14.116], [7.399, 8.217, 16.069], [9.124, 7.359, 13.008], [2.658, 9.679, 14.76], [10.114, 2.441, 18.075], [5.078, 6.315, 18.226], [10.396, 10.346, 18.151], [1.529, 1.202, 18.335], [8.794, 4.374, 15.913], [8.755, 3.912, 10.478], [2.53, 1.776, 12.902], [7.478, 6.562, 14.45], [10.436, 7.654, 18.346]]}, "structure_after_r2SCAN": {"cell_angstrom": [10.5, 10.5, 29.0], "elements": "O O O O O Si O Si O O O O Si O Si O Si O Si O O O O Si O Si Si Si O Si O O O Si O Si Si O Si Si O O Si O O Si O Si O O O O O O O Si Si O O O O Si O O O O O O Si O O Si O Hf O O O O Hf Hf O O Hf O O Hf O O Hf O Hf O O O O O Hf O Hf O O O O O O O Hf O O O Hf Hf Hf O O Hf O Hf Hf O O O Hf Hf Hf O O O O O O Hf Hf Hf O O Hf O O O O O O Hf O O Lu O Lu O Lu O Lu Pm O O Lu O Lu Pm O O O O", "tags": "00010111010101100110000000010110111000000010110111001100010111111011110112222121121122112121222212112222122121122112121222111122211211121111121211111111111111111111", "positions_angstrom": [[1.98, 3.914, 7.867], [7.871, 2.614, 7.984], [5.545, 5.747, 6.488], [4.71, 9.212, 12.375], [4.013, 0.08, 5.908], [1.003, 1.612, 12.026], [5.946, 2.22, 9.944], [6.141, 6.32, 10.967], [9.98, 6.447, 5.107], [9.784, 5.314, 12.444], [4.756, 4.007, 8.256], [6.843, 9.951, 9.68], [0.583, 4.335, 8.596], [4.916, 1.067, 13.687], [3.871, 8.517, 11.176], [0.914, 9.46, 8.846], [7.845, 2.907, 6.369], [6.171, 5.013, 10.02], [2.056, 10.464, 9.477], [8.814, 4.104, 5.848], [8.344, 1.584, 5.534], [6.611, 7.559, 8.166], [1.002, 4.284, 5.453], [5.262, 9.753, 6.524], [1.362, 9.98, 6.332], [8.335, 0.04, 6.056], [10.143, 5.045, 5.947], [10.215, 0.845, 14.747], [5.351, 8.254, 5.901], [5.714, 10.328, 13.007], [-0.033, 0.928, 13.099], [2.798, 0.661, 8.16], [5.177, 5.942, 12.196], [6.893, 0.944, 10.382], [7.26, 4.637, 17.678], [9.176, 7.733, 5.745], [5.084, 4.227, 6.687], [10.095, 8.07, 7.042], [2.203, 3.553, 6.278], [0.196, 9.522, 7.397], [6.27, 3.27, 6.119], [4.989, 9.603, 8.111], [3.005, 4.693, 15.448], [9.394, 0.018, 7.311], [8.437, 1.394, 10.154], [5.173, 3.701, 9.79], [2.123, 1.965, 5.973], [10.064, 4.366, 11.217], [6.755, 3.559, 14.848], [3.902, 3.826, 10.732], [6.756, 10.362, 6.396], [8.835, 9.25, 5.127], [5.173, 7.82, 10.225], [2.886, 7.335, 11.436], [10.26, 2.956, 8.769], [2.582, 0.539, 6.561], [6.294, 7.138, 6.618], [3.239, 9.673, 10.252], [7.734, 7.048, 5.937], [7.507, 7.08, 11.123], [8.851, 1.594, 15.218], [0.96, 8.766, 14.658], [0.663, 5.006, 10.094], [0.383, 3.067, 11.707], [1.277, 0.864, 10.587], [10.331, 5.324, 7.549], [5.007, 4.738, 19.376], [6.716, 9.798, 14.161], [8.771, 2.733, 9.322], [6.649, 0.562, 11.909], [3.7, 4.014, 5.87], [5.977, 8.755, 9.062], [1.348, 7.646, 19.917], [1.307, 7.336, 22.096], [4.805, 0.653, 23.624], [10.057, 0.966, 21.797], [4.804, 3.46, 23.561], [1.627, 5.217, 16.093], [8.308, 2.086, 22.091], [4.639, 1.125, 18.092], [6.464, 2.058, 17.726], [1.305, 0.653, 23.619], [3.207, 3.701, 19.514], [2.583, 5.343, 18.669], [4.808, 8.713, 23.57], [4.808, 7.337, 22.1], [10.159, 9.724, 15.023], [4.855, 2.264, 19.916], [3.058, 10.002, 23.195], [8.124, 10.069, 19.562], [10.059, 10.004, 23.193], [4.366, 5.245, 16.188], [3.056, 0.967, 21.803], [8.307, 5.901, 23.621], [4.802, 5.899, 23.623], [6.561, 8.745, 21.618], [3.381, 9.033, 16.258], [10.057, 6.219, 21.801], [8.338, 0.892, 18.08], [4.969, 10.034, 19.252], [1.305, 5.9, 23.617], [3.056, 6.22, 21.801], [1.303, 3.46, 23.556], [6.556, 6.221, 21.808], [2.876, 10.278, 17.824], [3.05, 3.49, 21.606], [10.054, 4.749, 23.186], [4.972, 7.976, 15.994], [10.056, 8.74, 21.615], [6.703, 7.48, 17.989], [9.865, 3.62, 19.493], [3.053, 4.75, 23.187], [4.806, 2.086, 22.094], [8.269, 2.238, 19.878], [8.262, 4.844, 19.892], [6.558, 10.003, 23.199], [3.122, 2.427, 17.982], [1.306, 2.085, 22.088], [6.539, 8.76, 19.563], [1.31, 8.711, 23.565], [8.305, 3.462, 23.56], [10.052, 3.491, 21.603], [1.258, 6.508, 17.64], [3.03, 1.33, 14.581], [10.112, 9.052, 19.499], [7.258, 10.242, 16.829], [6.555, 3.494, 21.608], [6.557, 0.971, 21.81], [8.308, 8.712, 23.573], [1.313, 10.226, 19.778], [3.053, 7.751, 17.882], [6.555, 4.751, 23.192], [6.65, 3.604, 19.351], [2.923, 8.977, 19.549], [8.332, 7.594, 20.004], [8.312, 0.654, 23.62], [8.479, 6.307, 18.336], [1.238, 2.701, 19.822], [4.788, 7.599, 19.977], [3.194, 3.093, 15.326], [-0.213, 5.152, 18.262], [3.065, 8.744, 21.614], [8.609, 6.41, 16.287], [8.308, 7.339, 22.101], [4.471, 0.506, 16.092], [0.508, 7.886, 13.437], [6.58, 1.311, 15.312], [1.054, 1.38, 15.554], [3.005, 5.314, 11.875], [1.52, 7.984, 15.991], [5.621, 5.316, 14.316], [3.291, 5.205, 13.919], [7.077, 8.229, 15.85], [8.875, 7.261, 12.907], [2.367, 9.728, 14.534], [9.686, 2.546, 17.761], [4.725, 6.35, 18.02], [10.054, 10.408, 17.928], [1.198, 1.257, 18.01], [8.636, 4.119, 15.953], [8.697, 3.964, 10.4], [2.396, 1.797, 12.786], [7.1, 6.786, 14.188], [10.081, 7.692, 18.052]]}, "notes_on_the_results": {"known_limit": "Where our DFT code holds a lanthanide's 4f shell in the core, it uses pslibrary's PAW files with an added f projector. That projector was set by agreement with VASP, so a repeat in VASP isn't wholly independent. "}, "run_times": ["melt and quench of 2 cells with the learned potential PET-MAD, 64 runs (164 atoms): 2,552 to 5,030 s each on 4 vCPUs (AMD EPYC, Intel Xeon).", "r²SCAN relaxation in our DFT code, 128 runs (164 atoms): 147 to 1,136 s each on 16 vCPUs (AMD EPYC, Intel Xeon).", "HSE06 single point in our DFT code, 4 runs (164 atoms): 464 to 1,301 s each on 16 vCPUs (AMD EPYC, Intel Xeon)."]}